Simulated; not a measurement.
{"formula": "AgAl(SeO4)2", "space_group": "C2/m", "property": "quasiparticle band gap", "method": {"name": "G₀W₀ from r²SCAN with the DFT code's correction for the incomplete basis, without phonons or spin–orbit coupling, but for the values that name the coupling", "program": "The DFT code, with the basis correction from", "known_error": "In our tests on 29 compounds of Ag, G₀W₀ from r²SCAN with the basis correction and the self-energy's diagonal alone missed 16 measured band gaps by 0.2 eV on average (by 7% in the median) and by 0.4 at worst, and was too wide in 4 and too narrow in 12. It lay from 0.27 eV below to 0.70 eV above the 13 measured optical gaps, which excitons can lower, and differed from them by 9% in the median. Spin–orbit coupling was included in those tests."}, "notes": ["For the gap with spin–orbit coupling, each band edge is moved as the coupling moves it in r²SCAN.", "Excitons absorb light below this gap: by some tens of meV in a covalent semiconductor, by up to several tenths of an eV in an oxide, and by 1 to 4 eV where molecular ions or separate groups, such as NO₂⁻ or VO₄³⁻, hold them.", "Coordinates of k are in the reciprocal axes of the conventional cell."], "values": {"band_gap_eV": 5.4, "gap_type": "indirect", "valence_top_at": "zone-boundary point k = (0.5, 0.5, 0.5)", "conduction_bottom_at": "Γ", "least_direct_gap_eV": 5.62, "least_direct_gap_at": "Γ", "numerical_error_eV": 0.25, "quasiparticle_weight_at_valence_top": 0.79, "quasiparticle_weight_at_conduction_bottom": 0.84, "gap_between_the_same_states_in_r²SCAN_eV": 2.39, "gap_between_the_same_states_with_bare_exchange_eV": null, "band_gap_with_spin_orbit_eV": 5.34, "least_direct_gap_with_spin_orbit_eV": 5.52}, "structure": {"cell": {"a": 8.101, "b": 5.314, "c": 7.237, "beta": 87.74}, "sites": [["Ag", "2a", 0, 0, 0], ["Al", "2c", 0, 0, 0.5], ["Se", "4i", 0.3627, 0, 0.2863], ["O", "4i", 0.2276, 0, 0.4617], ["O", "4i", 0.2903, 0, 0.0822], ["O", "8j", 0.0172, 0.2488, 0.6905]], "relaxed_in": "r²SCAN", "starting_structure": "a calculated one, made by putting other elements into a structure from the Materials Project or the Crystallography Open Database and relaxing it with the learned potential PET-OMat"}, "ground_state": {"method": "r²SCAN", "program": "dft", "energy_above_hull_meV_per_atom": 0, "band_gap_eV": 2.39, "magnetic_order": "none"}, "notes_on_the_results": {"notes": ["On 48 k-points, with the screening and the empty bands cut off at 100 eV, G₀W₀'s gap is an unconverged 4.90 eV between the final edge states. Extrapolating the mesh, from 24 and 48 points, changes that by −0.01 eV. The DFT code's own correction for the incomplete basis, taken from two further runs on that finer mesh, one without it and one with it and with the program's own choice of bands and screening cutoff, changes it by +0.51 eV. An edge lies between the mesh's points, where the correction is interpolated. The numerical error is about ±0.25 eV, mostly from the basis. The basis's share of that error isn't measured for this crystal, but is taken as 40% of the correction, and at least 0.25 eV.", "An edge lies at a k-point that only the coarser mesh has, so the gap with bare exchange isn't given.", "G₀W₀ more than doubles r²SCAN's gap, so it depends more than usual on that start. In our tests on 14 such crystals (with an extrapolated basis), a start from HSE06 gave 0.1 to 1.3 eV more, with a median of 0.45.", "The compact d levels of Ag converge very slowly with the basis in GW, so where they form a band edge, the gap rests on the DFT code's correction for that basis, and may be off by a few tenths of an eV.", "As is usual, this G₀W₀ takes only the self-energy's diagonal, and linearises the quasiparticle equation. The weights Z are from the runs without the basis correction.", "The DFT code gives the quasiparticle levels and their correction for the basis, and our own scripts extrapolate them in k-points and interpolate them onto a denser mesh of k-points."]}, "run_times": {"this_property": ["G₀W₀@r²SCAN quasiparticle energies with their ground state (12 atoms, 24 k-points, 404 bands, 100 eV screening cutoff): 38 s on 4 vCPUs (Intel Xeon).", "G₀W₀@r²SCAN quasiparticle energies with their ground state (12 atoms, 48 k-points, 404 bands, 100 eV screening cutoff): 10 s on 16 vCPUs (AMD EPYC).", "r²SCAN single point with band energies (12 atoms, 64 k-points, bands at 19 k-points): 13 s on 4 vCPUs (Intel Xeon).", "G₀W₀@r²SCAN quasiparticle energies without the basis correction, with their ground state (12 atoms, 48 k-points, 404 bands, 100 eV screening cutoff): 99 s on 4 vCPUs (Intel Xeon).", "G₀W₀@r²SCAN quasiparticle energies with the basis correction, with their ground state (12 atoms, 48 k-points, 272 bands, 100 eV screening cutoff): 98 s on 4 vCPUs (Intel Xeon).", "r²SCAN+SOC single point with band energies (12 atoms, 64 k-points, with a search for the band edges over many further k-points): 21 s on 16 vCPUs (Intel Xeon).", "Together these used 25 vCPU-minutes."]}}